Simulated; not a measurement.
{"formula": "TiCoGa2", "space_group": "Cmcm", "property": "electric field gradients and quadrupole couplings", "method": {"name": "r²SCAN", "program": "dft", "known_error": "In our tests on 74 crystals, none a known magnet or with a U, 83 quadrupole couplings lay typically 10% from the measured ones, but small ones can be far off, and in four salts with nearly degenerate d orbitals Fe's Mössbauer splittings were mostly 1.6 to 3 times too large."}, "notes": ["The gradients are for atoms at rest. Vzz is the tensor's principal value of largest size. A coupling is the size of eQVzz/h, for the isotope's tabulated quadrupole moment Q (Stone, IAEA, INDC(NDS)-0833, 2021).", "The gradients are those of the magnetic state, whose order, uneven filling of the orbitals or slight distortion can give a site a gradient or an asymmetry that the structure's symmetry forbids. Where it makes a site's atoms differ, the largest is given. An NQR line leaves out the hyperfine field of that order, which would split it.", "The remaining notes are on the crystal's structure and ground state.", "r²SCAN puts the magnetic metals Cr, Fe and Co too low in energy beside many of their compounds, so one that has been made can seem unstable, most of all where that element is among its competing phases."], "caution": "Some of these results are doubtful; see the notes after them.", "structure": {"cell": {"a": 3.973, "b": 9.11, "c": 6.168}, "sites": [["Ti", "4c", 0, 0.0726, 0.25], ["Co", "4c", 0, 0.8058, 0.25], ["Ga", "8f", 0, 0.3625, 0.0441]], "relaxed_in": "r²SCAN", "starting_structure": "a calculated one from the Alexandria database"}, "values": {"sites": {"Ti": {"Vzz_1e21_V_per_m2": -3.09, "asymmetry": 0.01, "isotope": "49Ti", "quadrupole_coupling_size_MHz": 18.4, "highest_NQR_line_MHz": 3.95}, "Co": {"Vzz_1e21_V_per_m2": -2.2, "asymmetry": 0.39, "isotope": "59Co", "quadrupole_coupling_size_MHz": 22.4, "highest_NQR_line_MHz": 4.72}, "Ga": {"Vzz_1e21_V_per_m2": 5.25, "asymmetry": 0.23, "Vzz_axis": "along b (towards a neighbouring Ga)", "isotope": "69Ga", "quadrupole_coupling_size_MHz": 21.7, "highest_NQR_line_MHz": 10.9}}}, "ground_state": {"method": "r²SCAN", "program": "dft", "energy_above_hull_meV_per_atom": 80, "magnetic_order": "antiferromagnetic", "kind_of_order_is_decided_in_this_method": false}, "notes_on_the_results": {"notes": ["By Löwdin's projections, Ga's p orbital along the axis of Vzz holds 0.78 electrons, and the two across it 0.87 each on average. These counts move charge from anions to cations, so they compare only between sites with like neighbours, and to about 0.03 electron. In our tests an imbalance of under 0.2 electron followed the gradient poorly.", "At Ti and Co, a coarser mesh of k-points may change the gradient by up to a quarter, or by 0.04 × 10²¹ V/m² where it is small.", "The remaining notes are on the crystal's structure and ground state.", "The magnetic order is undecided, since the lowest states are too close to rank with confidence. Only some starts reach its moments, and DFT often gives such a metal moments that the real one lacks, so this one's may not be real."]}, "run_times": {"this_property": ["r²SCAN single point with electric field gradients, 2 runs (16 atoms, spin-polarised): 67 s (384 k-points) and 2.3 min (840 k-points) on 16 vCPUs (Intel Xeon).", "r²SCAN single point (16 atoms, 432 k-points, spin-polarised): 88 s on 16 vCPUs (Intel Xeon).", "Together these used 78 vCPU-minutes."]}}